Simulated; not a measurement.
{"formula": "Na4Rh3IrS8", "space_group": "R-3m", "property": "band gap", "method": {"name": "HSE06, without phonons or spin–orbit coupling, but for the values that name the coupling", "program": "dft", "known_error": "In our tests on 13 compounds of Ru, Rh or Os without moments, to which it gave under 2.3 eV, HSE06's gap was always wider than the measured one, by 0.35 eV on average."}, "notes": ["Whether the gap is direct is left open, since the calculated cell is nearly 4 copies of a smaller one, whose bands it folds together.", "The change that spin–orbit coupling makes to the gap is from HSE06 made self-consistent with it."], "structure": {"cell": {"a": 7.237, "c": 18.708}, "sites": [["Na", "3a", 0, 0, 0], ["Na", "9e", 0.5, 0, 0], ["Rh", "9d", 0.5, 0, 0.5], ["Ir", "3b", 0, 0, 0.5], ["S", "6c", 0, 0, 0.2306], ["S", "18h", 0.1665, 0.8335, 0.5633]], "relaxed_in": "r²SCAN", "starting_structure": "a calculated one from the Alexandria database"}, "values": {"band_gap_eV": 1.89, "gap_type": null, "least_direct_gap_eV": null, "band_gap_with_spin_orbit_eV": 1.83}, "ground_state": {"method": "r²SCAN", "program": "dft", "energy_above_hull_meV_per_atom": 11, "band_gap_eV": 1.04, "band_gap_with_spin_orbit_eV": 1.0, "magnetic_order": "none"}, "run_times": {"this_property": ["HSE06 single point with band energies, 2 runs (16 atoms, bands at 1 k-point): 11 s (16 k-points) and 43 s (4×4×4 k-mesh) on 16 vCPUs (Intel Xeon).", "HSE06+SOC single point with band energies (16 atoms, 16 k-points, bands at 1 k-point): 41 s on 16 vCPUs (AMD EPYC).", "Together these used 25 vCPU-minutes."]}}